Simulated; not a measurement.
{"formula": "MgSO3", "space_group": "R-3", "property": "effective masses", "method": {"name": "r²SCAN without spin–orbit coupling or phonons, as the bare bands' conductivity masses, averaged over each edge's carriers at 300 K", "program": "The DFT code and BoltzTraP2 26.3.1"}, "notes": ["A carrier's mass is the harmonic mean over directions.", "The distance to the next band is the least at one k-point, among the states within 0.1 eV of the edge.", "Coordinates of k are in the reciprocal axes of the conventional cell.", "The remaining notes are on the crystal's structure and ground state.", "The gap in r²SCAN is typically 20 to 30% too narrow, by our tests."], "caution": "Some of these results are doubtful; see the notes after them.", "values": {"electron_mass_mₑ": 7.2, "electron_masses_by_direction_mₑ": {"in the ab plane": 30, "along c": 2.9}, "electron_density_of_states_mass_mₑ": 11, "effective_density_of_conduction_states_at_300_K_per_cm3": 9.4e+20, "conduction_bottom_at": "near k = (0, 0.67, 0.5)", "distance_to_the_next_conduction_band_eV": 0.38, "hole_mass_mₑ": 5.7, "hole_masses_by_direction_mₑ": {"in the ab plane": 6.9, "along c": 4.3}, "hole_density_of_states_mass_mₑ": 10, "effective_density_of_valence_states_at_300_K_per_cm3": 8.1e+20, "valence_top_at": "zone-boundary point k = (0.5, 0, 0.5)", "distance_to_the_next_valence_band_eV": 0.0}, "structure": {"cell": {"a": 12.589, "c": 7.743}, "sites": [["Mg", "18f", 0.0439, 0.2721, 0.0852], ["S", "18f", 0.0129, 0.1687, 0.6961], ["O", "18f", 0.0163, 0.7341, 0.3721], ["O", "18f", 0.0402, 0.8551, 0.1191], ["O", "18f", 0.0891, 0.8469, 0.7259]], "relaxed_in": "r²SCAN", "starting_structure": "a calculated one from the Materials Project"}, "ground_state": {"method": "r²SCAN", "program": "dft", "energy_above_hull_meV_per_atom": 76, "magnetic_order": "none"}, "notes_on_the_results": {"notes": ["The remaining notes are on the crystal's structure and ground state.", "Learned potentials relaxed some other structures of this formula and put them higher, and DFT didn't calculate them, so one may still be lower."], "on_the_method": {"known_error": "We have no test on bands as narrow as its electrons' and holes', whose masses depend strongly on the functional, and whose real carriers often hop as small polarons."}}, "run_times": {"this_property": ["r²SCAN single point with band energies, 5 runs (30 atoms, 3×3×3 k-mesh): from 19 s (bands at 30 k-points) to 32 s (bands at 320 k-points) on 16 vCPUs, summing to 1.9 min.", "r²SCAN single point with band energies (30 atoms, 3×3×3 k-mesh, bands at 1 k-point): 8 s on 4 vCPUs (AMD EPYC).", "BoltzTraP2, band interpolation and Boltzmann transport (30 atoms, 8 bands, 350 irreducible k-points): 7 s on 4 vCPUs (AMD EPYC).", "Together these used 32 vCPU-minutes."]}}